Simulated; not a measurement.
{"formula": "Lu2Fe3Si5", "space_group": "P4/mnc", "property": "magnetic ground state among collinear orders", "method": {"name": "r²SCAN", "program": "dft", "known_error": "On metals of V to Ni other than oxides and halides in our tests, it told rightly whether a magnet has a net moment or is an antiferromagnet in 82 of 96, made strong magnets' net moments 14% too large on average, and gave moments to 13 of 22 that have no magnetic order. Its competing phases and elements may have used any of our builds. Put on one zero, their energies agreed within 0.13 meV per atom in nine of ten, but about one magnetic run in fifty ended in another state."}, "notes": ["The moments are spins alone, and a site's is that within a sphere whose radius is about 0.4 of its atom's shortest bond.", "A label such as Fe1 counts that element's sites, in the structure's order.", "Plain r²SCAN's moments in the antiferromagnetic metals that we tested were about right where the measured ones are large, but 1 to 2 μB too high where those are about 2 μB or less. Plain r²SCAN also gives moments, small or large, to many metals that have no magnetic order."], "caution": "Some of these results are doubtful; see the notes after them.", "structure": {"cell": {"a": 10.203, "c": 5.36}, "sites": [["Lu", "8h", 0.0689, 0.2371, 0], ["Fe", "4d", 0, 0.5, 0.25], ["Fe", "8h", 0.3558, 0.6235, 0], ["Si", "4e", 0, 0, 0.2614], ["Si", "8g", 0.178, 0.678, 0.25], ["Si", "8h", 0.1802, 0.477, 0]], "relaxed_in": "r²SCAN", "starting_structure": "a calculated one from the Materials Project"}, "values": {"magnetic_order": "antiferromagnetic", "kind_of_order_is_decided_in_this_method": true, "net_moment_μB_per_formula_unit": 0.0, "site_moments_μB": {"Fe1": [0.15, -0.15], "Fe2": [0.63, -0.63]}, "list_of_orders": [{"order": "spins opposed in none of the Fe1–Fe1 pairs at 2.68 Å, all of the Fe2–Fe2 pairs at 2.74 Å, all of the Fe1–Fe2 pairs at 4.33 Å and all of the Fe1–Fe1 pairs at 7.21 Å", "energy_meV_per_magnetic_atom": -8.3}, {"order": "spins opposed in all of the Fe2–Fe2 pairs at 2.74 Å and all of the Fe1–Fe2 pairs at 4.33 Å", "energy_meV_per_magnetic_atom": -8.3}, {"order": "spins opposed in all of the Fe2–Fe2 pairs at 2.74 Å, all of the Fe1–Fe2 pairs at 4.33 Å and all of the Fe1–Fe1 pairs at 7.21 Å", "energy_meV_per_magnetic_atom": -8.3}, {"order": "spins opposed in all of the Fe1–Fe1 pairs at 2.68 Å, half of the Fe1–Fe2 pairs at 4.33 Å and none of the Fe1–Fe1 pairs at 7.21 Å (0.2 to 0.6 μB on only 2/3 of the Fe)", "energy_meV_per_magnetic_atom": -2.5}, {"order": "parallel spins (0.4 μB on only 2/3 of the Fe)", "energy_meV_per_magnetic_atom": 0}]}, "ground_state": {"method": "r²SCAN", "program": "dft", "energy_above_hull_meV_per_atom": 0}, "notes_on_the_results": {"notes": ["By their coarse meshes of k-points, the list's energies can be several meV off.", "Spins are opposed in all of the Fe2–Fe2 pairs at 2.74 Å and in none at 3.87 Å. The spins form alternating (111) layers, 1.1 Å apart.", "This is the lowest state found from 49 collinear starts. The list's distances and energies, per magnetic atom, are from rougher runs with fewer k-points, on the structure relaxed from parallel spins. The order that ends lowest has all of Fe2–Fe2 at 2.74 Å opposed. With the full k-points, and relaxed only where that promised a gain, this state lies 8.1 meV per magnetic atom below parallel spins. Relaxing this order promised next to no gain, so its structure is the one to which the parallel start relaxed. The list leaves out further states, from −6.8 up. The atoms that count as magnetic here are 2/3 of the Fe."]}}